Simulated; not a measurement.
{"formula": "MgVSi2O6", "space_group": "C2/c", "property": "band gap", "method": {"name": "HSE06, without phonons or spin–orbit coupling", "program": "dft", "known_error": "In our tests on seven magnetic oxides of Ti or V, HSE06's gap was 0.9 to 2.2 eV wider than the measured one."}, "notes": ["Excitations within a partly filled d shell can absorb light far below this gap.", "Coordinates of k are in the reciprocal axes of the conventional cell.", "The remaining notes are on the crystal's structure and ground state.", "r²SCAN+U can choose the wrong magnetic order, or give one to a crystal that really has none."], "caution": "The crystal's structure or ground state is in some doubt; see the notes after the results.", "values": {"band_gap_eV": 3.1, "gap_type": "direct", "valence_top_at": "Γ", "conduction_bottom_at": "Γ", "least_direct_gap_eV": 3.1, "sizes_of_the_largest_moments_within_atomic_spheres_μB": {"V": 2.22}}, "structure": {"cell": {"a": 10.124, "b": 8.864, "c": 5.326, "beta": 111.87}, "sites": [["Mg", "4e", 0, 0.263, 0.25], ["V", "4e", 0, 0.9098, 0.25], ["Si", "8f", 0.2056, 0.4102, 0.697], ["O", "8f", 0.1184, 0.2569, 0.6509], ["O", "8f", 0.1226, 0.0982, 0.1743], ["O", "8f", 0.1524, 0.5297, 0.8779]], "relaxed_in": "r²SCAN+U (U = 1 eV on V)", "starting_structure": "a calculated one from the Materials Project"}, "ground_state": {"method": "r²SCAN+U", "program": "dft", "energy_above_hull_meV_per_atom": 21, "band_gap_eV": 2.21, "magnetic_order": "antiferromagnetic"}, "notes_on_the_results": {"notes": ["The valence bands are as high at the zone-boundary point k = (0, 0, 0.5), to within 0.01 eV.", "The remaining notes are on the crystal's structure and ground state.", "The crystal's relaxation moved far from the starting structure."]}, "run_times": {"this_property": ["HSE06 single point with band energies (20 atoms, 36 k-points, bands at 4 k-points, spin-polarised): 1.7 min on 16 vCPUs (AMD EPYC)."]}}